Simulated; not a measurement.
{"formula": "Fr2NaBiBr6", "space_group": "Fm-3m", "property": "orbital make-up of the electronic states", "method": {"name": "r²SCAN+rVV10, with Löwdin's projections of the states", "program": "our DFT code", "known_error": "In our tests on 61 crystals, our DFT code and VASP agreed within 0.05 eV on a centre and 1 point on a share nine times in ten, but another choice of orbitals often changes a share by 10 to 60% of itself, and typically moves a centre by 0.1 eV, or by 0.3 for an early metal's d and 0.7 for a metal's p."}, "notes": ["Our DFT code projects the states on free atoms' orbitals, made orthogonal by Löwdin's method, and our own script averages over energy, so counts and shares are approximate.", "A shell's centre is the mean energy of the middle 80% of its filled states, over all its element's atoms, and its marks are the means around their 10% and 90% points. Its count includes its share of the bonds, so a formally empty shell has one too.", "Energies are from the valence-band top, and states are counted down to −17 eV. A shell may have gaps between its marks, so its centre is a mean and needn't be a level. Weight in a distant band can pull a mark far out, and the centre too.", "The shares of the highest filled and the lowest empty state are means over any states that are degenerate with them. Those within 0.3 eV can differ, since a flatter band nearby can outweigh that state.", "The rest of the states lies in shells that aren't named, such as most elements' outer s, or in no orbital, as between the atoms. Most metals' empty p shells aren't projected on, so their neighbours' counts and shares take in part of that weight.", "These states are calculated without spin–orbit coupling, which would split Bi 6p and Br 4p.", "The remaining notes are on the crystal's structure and ground state.", "Nearly all the compounds of Fr from which the hull is built are copies of like elements' compounds, so a missing competing phase is likelier than usual.", "Without spin–orbit coupling, the gap in r²SCAN+rVV10 of a compound of Pb, Bi or Po can be far wider than the real one, as it is in PbTe and Bi₂Te₃.", "With spin–orbit coupling a gap in r²SCAN+rVV10 is usually too narrow, so it needn't be nearer the real one than the gap without."], "structure": {"cell": {"a": 11.373}, "sites": [["Fr", "8c", 0.25, 0.25, 0.25], ["Na", "4a", 0, 0, 0], ["Bi", "4b", 0.5, 0.5, 0.5], ["Br", "24e", 0.2505, 0, 0]], "relaxed_in": "r²SCAN+rVV10", "starting_structure": "a guess, made by putting other elements into another crystal's structure, with its cell estimated from like compounds, by learned potentials and a fit to DFT's volumes"}, "values": {"filled_shells": {"Bi 6s": {"electrons_per_atom": 2.0, "centre_eV": -9.14, "lower_mark_eV": -12.9, "upper_mark_eV": -1.9}, "Bi 6p": {"electrons_per_atom": 2.0, "centre_eV": null, "lower_mark_eV": null, "upper_mark_eV": -2.8}, "Br 4p": {"electrons_per_atom": 5.6, "centre_eV": -1.21, "lower_mark_eV": -2.8, "upper_mark_eV": -0.4}}, "shares_within_0.3_eV_of_the_valence_band_top_percent": {"Br 4p": 86, "Bi 6s": 13, "the rest": 1}, "shares_within_0.3_eV_of_the_conduction_band_bottom_percent": {"Bi 6p": 59, "Br 4p": 17, "the rest": 23}, "shares_of_the_highest_filled_state_percent": {"Br 4p": 85, "Bi 6s": 14, "the rest": 1}, "shares_of_the_lowest_empty_state_percent": {"Bi 6p": 59, "Br 4p": 13, "the rest": 28}}, "ground_state": {"method": "r²SCAN+rVV10", "program": "our DFT code", "energy_above_hull_meV_per_atom": 1, "magnetic_order": "none"}, "notes_on_the_results": {"notes": ["Part of Bi 6p lies far down, among the s bands, which pull its lower mark down to −13.3 eV, and can pull its centre too, which comes out at −4.06 eV, so neither is given as a value."]}, "run_times": {"this_property": ["Our DFT code, r²SCAN+rVV10 single point with density of states (10 atoms, 4×4×4 k-mesh, 9×9×9 k-mesh for the density of states): 20 s on 16 vCPUs (Intel Xeon)."]}}